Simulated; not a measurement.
{"series": "The antiphase boundary on (1 1 0) in zinc-blende InSb, by normal strain", "what_changes": "the normal strain", "about": "These values are gathered from the members' own records, and the series may have further members that aren't given here. A pair of members is compared in the methods that have both. The methods disagree on it if two put it in opposite orders, each by more than any stated margin, and it's otherwise too close to tell if one is within that margin. Signs are counted likewise. A percentage is null where the mean size is within the margin. Agreement between methods doesn't show that they're right.", "quantities": [{"quantity": "the fault's energy, in mJ/m²", "methods_and_checks": [{"for": ["−3% of normal strain", "+3% of normal strain"], "about": "r²SCAN relaxed a member in the DFT code, with plane waves and PAW, and any other functional is a single point on that structure, scaled to its own volume but for HSE06 and TASK. The strain lies along the normal, with the plane's lattice held, and the crystal free to shear. Every functional's energy is at r²SCAN's constant normal stress, and counts the work done against that, which is most of the strain's effect, so their agreement on it says little. Boundaries of this sort haven't been checked against measurements. The effect of strain or of carriers hasn't been checked against measurements."}, {"for": ["none"], "about": "r²SCAN relaxed a member in the DFT code, with plane waves and PAW, and any other functional is a single point on that structure, scaled to its own volume but for HSE06 and TASK. Boundaries of this sort haven't been checked against measurements."}], "members": [{"member": "−3% of normal strain", "note": "In HSE06 the DFT code warned of gap_may_close. That is a numerical caution on a cell with little or no gap, and not a finding.", "r2SCAN": 232.0, "HSE06": 236.0, "PBEsol": 195.0, "LDA": 201.0}, {"member": "none", "note": "In HSE06 the DFT code warned of gap_may_close. That is a numerical caution on a cell with little or no gap, and not a finding.", "r2SCAN": 223.0, "HSE06": 227.0, "PBEsol": 188.0, "LDA": 194.0}, {"member": "+3% of normal strain", "note": "In HSE06 the DFT code warned of gap_may_close. That is a numerical caution on a cell with little or no gap, and not a finding.", "r2SCAN": 215.0, "HSE06": 218.0, "PBEsol": 181.0, "LDA": 187.0}], "agreement": {"margin": 2.0, "all methods": {"on_each_member's_sign": {"agree": 3, "disagree": 0}, "on_each_pair's_order": {"agree": 3, "disagree": 0}}, "HSE06 against r2SCAN": {"on_each_member's_sign": {"agree": 3, "disagree": 0}, "on_each_pair's_order": {"agree": 3, "disagree": 0}, "mean_difference": 3.67, "mean_absolute_difference_as_percent_of_the_mean_size": 1.6, "mean_absolute_difference_in_changes_between_members_as_percent_of_their_mean_size": 5.9}, "PBEsol against r2SCAN": {"on_each_member's_sign": {"agree": 3, "disagree": 0}, "on_each_pair's_order": {"agree": 3, "disagree": 0}, "mean_difference": -35.3, "mean_absolute_difference_as_percent_of_the_mean_size": 15.8, "mean_absolute_difference_in_changes_between_members_as_percent_of_their_mean_size": 17.6}, "LDA against r2SCAN": {"on_each_member's_sign": {"agree": 3, "disagree": 0}, "on_each_pair's_order": {"agree": 3, "disagree": 0}, "mean_difference": -29.3, "mean_absolute_difference_as_percent_of_the_mean_size": 13.1, "mean_absolute_difference_in_changes_between_members_as_percent_of_their_mean_size": 17.6}}}, {"quantity": "the narrowing of the gap in the repeated cell, in eV", "methods_and_checks": [{"for": ["−3% of normal strain", "+3% of normal strain"], "about": "Repeating the fault confines an edge that it doesn't bind, which lessens a narrowing or makes it negative. A lone fault has no such part. r²SCAN relaxed a member in the DFT code, with plane waves and PAW, and any other functional is a single point on that structure, scaled to its own volume but for HSE06 and TASK. Against 12 measured falls of an exciton's energy at stacking faults, HSE06's narrowing had a median error of 23% (0.03 eV). It was within 15% for six of seven faults in 4H-SiC and 78% too large for the (4,1) fault, and 31 to 52% too small in GaN, ZnO and GaAs. Other boundaries' levels weren't checked. Cells half as long again moved five narrowings by 0.02 eV (14%) on average, and more than doubled 3C-SiC's, which is polar. The effect of strain or of carriers hasn't been checked against measurements."}, {"for": ["none"], "about": "Repeating the fault confines an edge that it doesn't bind, which lessens a narrowing or makes it negative. A lone fault has no such part. r²SCAN relaxed a member in the DFT code, with plane waves and PAW, and any other functional is a single point on that structure, scaled to its own volume but for HSE06 and TASK. Against 12 measured falls of an exciton's energy at stacking faults, HSE06's narrowing had a median error of 23% (0.03 eV). It was within 15% for six of seven faults in 4H-SiC and 78% too large for the (4,1) fault, and 31 to 52% too small in GaN, ZnO and GaAs. Other boundaries' levels weren't checked. Cells half as long again moved five narrowings by 0.02 eV (14%) on average, and more than doubled 3C-SiC's, which is polar."}], "members": [{"member": "−3% of normal strain", "note": "In HSE06 the DFT code warned of gap_may_close. That is a numerical caution on a cell with little or no gap, and not a finding.", "HSE06": 0.176, "r2SCAN": 0.062, "TASK": 0.219}, {"member": "none", "note": "In HSE06 the DFT code warned of gap_may_close. That is a numerical caution on a cell with little or no gap, and not a finding.", "HSE06": 0.234, "TASK": 0.283}, {"member": "+3% of normal strain", "note": "In HSE06 the DFT code warned of gap_may_close. That is a numerical caution on a cell with little or no gap, and not a finding.", "HSE06": 0.053, "TASK": 0.156}], "agreement": {"margin": 0.01, "all methods": {"on_each_member's_sign": {"agree": 3, "disagree": 0}, "on_each_pair's_order": {"agree": 3, "disagree": 0}}, "TASK against HSE06": {"on_each_member's_sign": {"agree": 3, "disagree": 0}, "on_each_pair's_order": {"agree": 3, "disagree": 0}, "mean_difference": 0.065, "mean_absolute_difference_as_percent_of_the_mean_size": 42.1, "mean_absolute_difference_in_changes_between_members_as_percent_of_their_mean_size": 33.1}}}]}